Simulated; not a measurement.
{"formula": "K2LaIO6", "space_group": "Fm-3m", "property": "orbital make-up of the electronic states", "method": {"name": "r²SCAN, with Löwdin's projections of the states", "program": "our DFT code", "known_error": "In our tests on 61 crystals, our DFT code and VASP agreed within 0.05 eV on a centre and 1 point on a share nine times in ten, but another choice of orbitals often changes a share by 10 to 60% of itself, and typically moves a centre by 0.1 eV, or by 0.3 for an early metal's d and 0.7 for a metal's p."}, "notes": ["Our DFT code projects the states on free atoms' orbitals, made orthogonal by Löwdin's method, and our own script averages over energy, so counts and shares are approximate.", "A shell's centre is the mean energy of the middle 80% of its filled states, over all its element's atoms, and its marks are the means around their 10% and 90% points. Its count includes its share of the bonds, so a formally empty shell has one too.", "What a shell has below the lowest energy that is counted, as in the 2s bands of N, O and F, is left out, so its count can be short.", "Energies are from the valence-band top, and states are counted down to −12 eV, or −17 for K 3p. A shell may have gaps between its marks, so its centre is a mean and needn't be a level. Weight in a distant band can pull a mark far out, and the centre too.", "The shares of the highest filled and the lowest empty state are means over any states that are degenerate with them. Those within 0.3 eV can differ, since a flatter band nearby can outweigh that state.", "The rest of the states lies in shells that aren't named, such as most elements' outer s, or in no orbital, as between the atoms. At the lowest empty state it is so large that the named shells are a poor description. Most metals' empty p shells aren't projected on, so their neighbours' counts and shares take in part of that weight.", "The d shell of La is wide enough to take in part of the neighbours' states, so its weight in the filled states can be too high.", "The f shell of La is empty in the free atom, so its count is mixed in from other states, and its weight in the filled states depends much on the projection.", "These states are calculated without spin–orbit coupling, which would split I 5p.", "The remaining notes are on the crystal's structure and ground state.", "The gap in r²SCAN is typically 20 to 30% too narrow, by our tests."], "structure": {"cell": {"a": 8.495}, "sites": [["K", "8c", 0.25, 0.25, 0.25], ["La", "4a", 0, 0, 0], ["I", "4b", 0.5, 0.5, 0.5], ["O", "24e", 0.2783, 0, 0]], "relaxed_in": "r²SCAN", "starting_structure": "a calculated one from the Alexandria database"}, "values": {"filled_shells": {"K 3p": {"electrons_per_atom": 6.0, "centre_eV": -11.71, "lower_mark_eV": -11.8, "upper_mark_eV": -11.7}, "La 5d": {"electrons_per_atom": 1.3, "centre_eV": -2.93, "lower_mark_eV": -7.9, "upper_mark_eV": -1.1}, "La 4f": {"electrons_per_atom": 0.3, "centre_eV": -1.84, "lower_mark_eV": -5.3, "upper_mark_eV": -0.4}, "I 5p": {"electrons_per_atom": 1.4, "centre_eV": -5.67, "lower_mark_eV": -6.1, "upper_mark_eV": -5.2}, "O 2p": {"electrons_per_atom": 4.9, "centre_eV": -1.91, "lower_mark_eV": -5.0, "upper_mark_eV": -0.3}}, "shares_within_0.3_eV_of_the_valence_band_top_percent": {"O 2p": 98, "La 4f": 1, "the rest": 1}, "shares_within_0.3_eV_of_the_conduction_band_bottom_percent": {"O 2p": 44, "La 5d": 15, "La 4f": 2, "the rest": 39}, "shares_of_the_highest_filled_state_percent": {"O 2p": 99, "the rest": 1}, "shares_of_the_lowest_empty_state_percent": {"O 2p": 43, "La 5d": 17, "the rest": 40}}, "ground_state": {"method": "r²SCAN", "program": "our DFT code", "energy_above_hull_meV_per_atom": 0, "magnetic_order": "none"}, "notes_on_the_results": {"notes": ["The highest energy at which K 3p holds most of the states is −11.61 eV, and the next band begins 1.05 eV above that."]}, "run_times": {"this_property": ["Our DFT code, r²SCAN single point with density of states (10 atoms, 5×5×5 k-mesh, 12×12×12 k-mesh for the density of states): 6 s on 16 vCPUs (Intel Xeon)."]}}